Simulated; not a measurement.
{"formula": "Tl2SrP2O6", "space_group": "C2/m", "property": "electric field gradients and quadrupole couplings", "method": {"name": "r²SCAN", "program": "dft", "known_error": "In our tests on 74 crystals, 83 quadrupole couplings of various elements lay typically 10% from the measured ones, and within 25% four times in five, though small ones can be far off."}, "notes": ["The gradients are for atoms at rest. Vzz is the tensor's principal value of largest size. A coupling is the size of eQVzz/h, for the isotope's tabulated quadrupole moment Q (Stone, IAEA, INDC(NDS)-0833, 2021). A site's number counts its element's sites in the structure's order.", "Spin–orbit coupling is left out, which can move the gradients at and beside Tl. In our tests it moved some heavy elements' by next to nothing, and Bi's in Bi₂Se₃ by over half.", "We haven't compared a gradient at Tl with measurement, so the known error doesn't cover it.", "The remaining notes are on the crystal's structure and ground state.", "The gap in r²SCAN is typically 20 to 30% too narrow, by our tests.", "With spin–orbit coupling a gap in r²SCAN is usually too narrow, so it needn't be nearer the real one than the gap without."], "structure": {"cell": {"a": 10.418, "b": 6.002, "c": 6.947, "beta": 122.69}, "sites": [["Tl", "4i", 0.2169, 0, 0.6901], ["Sr", "2a", 0, 0, 0], ["P", "4i", 0.4551, 0, 0.3166], ["O", "4i", 0.281, 0, 0.1913], ["O", "8j", 0.0167, 0.2883, 0.2693]], "relaxed_in": "r²SCAN", "starting_structure": "a calculated one from the Alexandria database"}, "values": {"sites": {"Tl": {"Vzz_1e21_V_per_m2": 5.42, "asymmetry": 0.22}, "Sr": {"Vzz_1e21_V_per_m2": 1.48, "asymmetry": 0.66, "isotope": "87Sr", "quadrupole_coupling_size_MHz": 10.9, "highest_NQR_line_MHz": 1.75}, "P": {"Vzz_1e21_V_per_m2": -0.91, "asymmetry": 0.49}, "O1": {"Vzz_1e21_V_per_m2": 6.97, "asymmetry": 0.18, "Vzz_axis": "towards a neighbouring P", "isotope": "17O", "quadrupole_coupling_size_MHz": 4.31, "highest_NQR_line_MHz": 1.29}, "O2": {"Vzz_1e21_V_per_m2": 7.02, "asymmetry": 0.19, "Vzz_axis": "towards a neighbouring P", "isotope": "17O", "quadrupole_coupling_size_MHz": 4.35, "highest_NQR_line_MHz": 1.29}}}, "ground_state": {"method": "r²SCAN", "program": "dft", "energy_above_hull_meV_per_atom": 43, "magnetic_order": "none"}, "notes_on_the_results": {"notes": ["By Löwdin's projections, O1's p orbital along the axis of Vzz holds 1.56 electrons, and the two across it 1.75 each on average; O2's p orbital along the axis of Vzz holds 1.55 electrons, and the two across it 1.75 each on average. These counts move charge from anions to cations, so they compare only between sites with like neighbours, and to about 0.03 electron. In our tests an imbalance of under 0.2 electron followed the gradient poorly."]}, "run_times": {"this_property": ["r²SCAN single point with electric field gradients (11 atoms, 6×6×6 k-mesh): 21 s on 4 vCPUs (Intel Xeon).", "r²SCAN single point (11 atoms, 6×6×6 k-mesh): 28 s on 4 vCPUs (Intel Xeon).", "Together these used 3.3 vCPU-minutes."]}}